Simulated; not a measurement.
{"formula": "C18H18SiSn", "space_group": "P-1", "property": "Bader charges", "method": {"name": "r²SCAN+rVV10, with Bader's analysis of the density", "program": "our DFT code", "known_error": "In our tests on over 100 crystals, our DFT code's and VASP's mean charges of an element differed by 0.01 e in the median, and by about 0.3 e at most, in perchlorates, where our DFT code's match a calculation with all the electrons."}, "notes": ["Sites are numbered by element in the order of the structure's list, and are given only where an element's atoms differ by 0.05 e or more.", "A Bader charge is not an oxidation state: in a salt it's usually smaller, and in an alloy it also counts how the atoms share the space.", "Our own script averages the atoms' charges, and gives any maximum of the density on a bond between two like atoms of a non-metal or metalloid to those atoms.", "The values leave out spin–orbit coupling.", "The remaining notes are on the crystal's structure and ground state.", "In a crystal of molecules, the gap in r²SCAN+rVV10 was typically 35 to 45% narrower than by G₀W₀ in our tests."], "structure": {"cell": {"a": 9.543, "b": 9.631, "c": 10.403, "alpha": 72.58, "beta": 64.66, "gamma": 73.9}, "sites": [["Sn", "2i", 0.1566, 0.2065, 0.0727], ["Si", "2i", 0.2839, 0.3877, 0.1087], ["C", "2i", 0.0931, 0.7192, 0.8345], ["C", "2i", 0.0927, 0.2208, 0.802], ["C", "2i", 0.126, 0.2123, 0.6602], ["C", "2i", 0.1528, 0.5863, 0.7859], ["C", "2i", 0.181, 0.9803, 0.3465], ["C", "2i", 0.1994, 0.8039, 0.8187], ["C", "2i", 0.213, 0.9927, 0.1995], ["C", "2i", 0.2122, 0.1829, 0.8566], ["C", "2i", 0.212, 0.8443, 0.4342], ["C", "2i", 0.2759, 0.7182, 0.3754], ["C", "2i", 0.2785, 0.8654, 0.1416], ["C", "2i", 0.2801, 0.1666, 0.5712], ["C", "2i", 0.3095, 0.729, 0.2292], ["C", "2i", 0.3145, 0.5389, 0.7224], ["C", "2i", 0.3608, 0.7563, 0.7562], ["C", "2i", 0.3663, 0.1353, 0.7663], ["C", "2i", 0.4, 0.1282, 0.6242], ["C", "2i", 0.4185, 0.6243, 0.7076], ["H", "2i", 0.0281, 0.7423, 0.1301], ["H", "2i", 0.0315, 0.2414, 0.6201], ["H", "2i", 0.0736, 0.5178, 0.7964], ["H", "2i", 0.1294, 0.0773, 0.3948], ["H", "2i", 0.1573, 0.9087, 0.8535], ["H", "2i", 0.1867, 0.8366, 0.548], ["H", "2i", 0.2327, 0.5444, 0.0478], ["H", "2i", 0.2324, 0.3709, 0.2691], ["H", "2i", 0.2996, 0.6123, 0.4441], ["H", "2i", 0.305, 0.8712, 0.0278], ["H", "2i", 0.3068, 0.1608, 0.4603], ["H", "2i", 0.3606, 0.6312, 0.1829], ["H", "2i", 0.3585, 0.4355, 0.685], ["H", "2i", 0.4414, 0.8235, 0.7447], ["H", "2i", 0.4582, 0.3524, 0.0485], ["H", "2i", 0.4622, 0.106, 0.8049], ["H", "2i", 0.4556, 0.4107, 0.3429], ["H", "2i", 0.4796, 0.9061, 0.4456]], "relaxed_in": "r²SCAN+rVV10", "starting_structure": "a measured one from the Crystallography Open Database"}, "values": {"mean_charges_e": {"Sn": 1.27, "Si": 1.97, "C": -0.11, "H": -0.07}, "charges_of_unlike_sites_e": {"C1": -0.38, "C2": -0.05, "C3": -0.05, "C4": -0.05, "C5": -0.05, "C6": -0.05, "C7": -0.38, "C8": -0.39, "C9": -0.05, "C10": -0.05, "C11": -0.05, "C12": -0.05, "C13": -0.05, "C14": -0.06, "C15": -0.05, "C16": -0.05, "C17": -0.05, "C18": -0.04, "H1": 0.05, "H2": 0.06, "H3": 0.03, "H4": 0.03, "H5": 0.05, "H6": 0.07, "H7": -0.67, "H8": -0.68, "H9": 0.05, "H10": 0.04, "H11": 0.04, "H12": 0.04, "H13": 0.06, "H14": 0.04, "H15": -0.68, "H16": 0.05, "H17": 0.04, "H18": 0.06}, "mean_basin_volumes_Å3": {"Sn": 21.6, "Si": 12.1, "C": 11.9, "H": 7.9}}, "ground_state": {"method": "r²SCAN+rVV10", "program": "our DFT code", "energy_above_hull_meV_per_atom": 226, "magnetic_order": "none"}, "notes_on_the_results": {"notes": ["The basins leave out 4% of the cell, where the density is under 0.001 electrons per bohr³."]}, "run_times": {"this_property": ["Our DFT code, r²SCAN+rVV10 single point with Bader charges (76 atoms, 48 k-points): 34 s on 16 vCPUs (AMD EPYC)."]}}